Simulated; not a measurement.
{"formula": "AgNiF3", "space_group": "Cmcm", "property": "surface energy and band edges", "of": {"face": "(0 0 1)", "termination": "half a plane of AgF, with F at 1.57 Å beneath it as cut"}, "method": {"name": "r²SCAN+U (U = 2.4 eV on Ni) on a slab, with HSE06 for the band edges that are marked so", "program": "dft", "known_error": "Magnets with a gap are untested, and on ten faces of other crystals ionisation energies were on average 0.8 eV too low in r²SCAN and 0.4 eV off in HSE06, and up to 1.7 and 1.1 too low. No slab in those tests had a U."}, "notes": ["The slab was started in the crystal's magnetic order, and no other was tried at the face.", "The band edges are the crystal's own, and leave out the face's states in the gap.", "The moments are sizes, for each element's outermost atoms, however deep those lie. Each is within a sphere whose radius is about 0.4 of its atom's shortest bond, so a change in that bond at the face changes the value by that alone.", "The cut leaves half of one plane on each side, and a face that ends in a whole plane can have very different values.", "The cut breaks 25.1 Ag–F (2.52 to 2.57 Å) and 6.3 Ni–F (1.98 Å) bonds per nm², for the two new faces together.", "With a U, the d or f electrons at a face may have several states, and no other was sought.", "The slab is bare and stoichiometric. A learned potential (PET-OMat) chose its cut and starting positions, from which r²SCAN+U relaxed it, with its middle held. A reconstruction may have been missed.", "The remaining notes are on the crystal's structure and ground state.", "In our tests on five chlorides and bromides, the gap in r²SCAN with a U was up to 1.5 eV too narrow. We have tested no fluoride, whose gap may be several eV too narrow.", "r²SCAN+U can choose the wrong magnetic order, or give one to a crystal that really has none."], "caution": "The crystal's structure or ground state is in some doubt; see the notes after the results.", "values": {"surface_energy_J_per_m2": 0.83, "ionisation_energy_eV": 7.01, "electron_affinity_eV": 4.7, "ionisation_energy_hse06_eV": 7.95, "electron_affinity_hse06_eV": 4.22, "gap_at_face_eV": 2.0, "filled_surface_states_above_valence_top_eV": 0.31, "tensile_surface_stress_averaged_over_directions_N_per_m": 0.1, "outer_atoms_move_out_from_slab_middle_A": {"Ag": -0.26, "F": -0.04}, "moment_within_spheres_of_topmost_atoms_μB": {"Ni": 1.71}, "their_moment_within_spheres_in_the_crystal_μB": {"Ni": 1.74}}, "structure": {"cell": {"a": 3.009, "b": 10.575, "c": 7.586}, "sites": [["Ag", "4c", 0, 0.2548, 0.25], ["Ni", "4a", 0, 0, 0], ["F", "4c", 0, 0.9455, 0.25], ["F", "8f", 0, 0.3755, 0.5436]], "relaxed_in": "r²SCAN+U (U = 2.4 eV on Ni)", "starting_structure": "a calculated one from the Materials Project", "slab": {"atoms": 60, "thickness_A": 22.8, "surface_cell": {"a": 5.5, "b": 6.02, "gamma": 105.9}}}, "ground_state": {"method": "r²SCAN+U", "program": "dft", "energy_above_hull_meV_per_atom": 7, "magnetic_order": "antiferromagnetic"}, "notes_on_the_results": {"notes": ["Another cut of this face gives 0.69 J/m², as the mean of its two sides.", "The remaining notes are on the crystal's structure and ground state.", "The crystal lies 7 meV per atom above another structure of this formula, one from our own calculations in space group Pnma."]}, "run_times": {"this_property": ["The learned potential PET-OMat, first guess at the structure, which DFT may not use (10 atoms): 16 s on 4 vCPUs (AMD EPYC).", "The learned potential PET-OMat, screening and relaxations of candidate slabs, 3 runs (at most 96 atoms): from 45 s (1 face) to 6.4 min (14 faces) on 16 vCPUs (AMD EPYC), summing to 8.1 min.", "r²SCAN+U relaxation in a fixed cell, 8 runs (spin-polarised, cell with vacuum): from 16 s (20 atoms, 18 k-points, 4 steps) to 1.8 min (60 atoms, 9 k-points, 7 steps) on 16 vCPUs (AMD EPYC), summing to 6.4 min.", "r²SCAN+U single point, 10 runs (spin-polarised): from 14 s (20 atoms, 4×4×4 k-mesh) to 93 s (60 atoms, 16 k-points, cell with vacuum) on 16 vCPUs (AMD EPYC), summing to 7.2 min.", "r²SCAN+U single point, 7 runs (spin-polarised): from 17 s (10 atoms, 112 k-points) to 59 s (20 atoms, 28 k-points, cell with vacuum) on 4 vCPUs (AMD EPYC), summing to 3.8 min.", "r²SCAN+U single point with band energies, 4 runs (spin-polarised, cell with vacuum): from 26 s (30 atoms, 21 k-points, bands at 28 k-points) to 2.9 min (60 atoms, 16 k-points, bands at 29 k-points) on 16 vCPUs (AMD EPYC), summing to 7.2 min.", "r²SCAN+U single point with band energies (10 atoms, 81 k-points, bands at 1 k-point, spin-polarised): 12 s on 4 vCPUs (AMD EPYC).", "HSE06 single point with band energies (10 atoms, 81 k-points, bands at 3 k-points, spin-polarised): 25 s on 16 vCPUs (AMD EPYC).", "HSE06 single point, 4 runs (spin-polarised, cell with vacuum): from 62 s (20 atoms, 8 k-points) to 2.6 min (40 atoms, 6 k-points) on 16 vCPUs (AMD EPYC), summing to 6.8 min.", "Together these used 9.9 vCPU-hours.", "These runs were for 4 cuts of its faces together."]}}